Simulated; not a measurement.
{"formula": "Sr3P2", "space_group": "Ia-3", "property": "effective masses", "method": {"name": "r²SCAN+rVV10 without spin–orbit coupling or phonons, as the bare bands' conductivity masses, averaged over each edge's carriers at 300 K", "program": "The DFT code and BoltzTraP2 26.3.1", "known_error": "We have no test on bands as narrow as its holes', whose masses depend strongly on the functional, and whose real carriers often hop as small polarons, while in our tests the electrons' masses of 12 semiconductors were 8% off HSE06's."}, "notes": ["The distance to the next band is the least at one k-point, among the states within 0.1 eV of the edge.", "Spin–orbit coupling splits a degenerate valence top, and in our tests on nine cubic crystals made the holes' density-of-states mass 1.8 times lighter.", "The remaining notes are on the crystal's structure and ground state.", "The gap in r²SCAN+rVV10 is typically 20 to 30% too narrow, by our tests."], "caution": "The crystal's structure or ground state is in some doubt; see the notes after the results.", "structure": {"cell": {"a": 14.187}, "sites": [["Sr", "48e", 0.0967, 0.1392, 0.6321], ["P", "8a", 0, 0, 0], ["P", "24d", 0.287, 0, 0.25]], "relaxed_in": "r²SCAN+rVV10", "starting_structure": "a guess, made by putting other elements into another crystal's structure, and relaxing or resizing it with learned potentials"}, "values": {"electron_mass_mₑ": 0.29, "electron_density_of_states_mass_mₑ": 0.28, "effective_density_of_conduction_states_at_300_K_per_cm3": 3.7e+18, "conduction_bottom_at": "Γ", "distance_to_the_next_conduction_band_eV": 0.36, "hole_mass_mₑ": 16, "hole_density_of_states_mass_mₑ": 16, "effective_density_of_valence_states_at_300_K_per_cm3": 1.5e+21, "valence_top_at": "H", "distance_to_the_next_valence_band_eV": 0.0}, "ground_state": {"method": "r²SCAN+rVV10", "program": "dft", "energy_above_hull_meV_per_atom": 28, "magnetic_order": "none"}, "notes_on_the_results": {"notes": ["Three bands meet at the valence top, to within 5 meV.", "The interpolation failed our checks on a uniform k-mesh of 32 points, so these masses are from one of 125, with any finer points near the band edges.", "The remaining notes are on the crystal's structure and ground state.", "The crystal lies 28 meV per atom above another structure of this formula, one from the Materials Project in space group I-42d."]}, "run_times": {"this_property": ["r²SCAN+rVV10 single point with band energies, 13 runs (40 atoms, 2×2×2 k-mesh): from 9 s (bands at 1 k-point) to 3.1 min (bands at 320 k-points) on 16 vCPUs (AMD EPYC), summing to 17 min.", "BoltzTraP2, band interpolation and Boltzmann transport, 2 runs (40 atoms, 31 bands): 5 s (76 irreducible k-points) and 12 s (316 irreducible k-points) on 4 vCPUs (Intel Xeon).", "Together these used 4.5 vCPU-hours."]}}